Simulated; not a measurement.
{"formula": "Rb3TlIn2O6", "space_group": "C2/m", "property": "orbital make-up of the electronic states", "method": {"name": "r²SCAN, with Löwdin's projections of the states", "program": "our DFT code", "known_error": "In our tests on 61 crystals, our DFT code and VASP agreed within 0.05 eV on a centre and 1 point on a share nine times in ten, but another choice of orbitals often changes a share by 10 to 60% of itself, and typically moves a centre by 0.1 eV, or by 0.3 for an early metal's d and 0.7 for a metal's p."}, "notes": ["Our DFT code projects the states on free atoms' orbitals, made orthogonal by Löwdin's method, and our own script averages over energy, so counts and shares are approximate.", "A shell's centre is the mean energy of the middle 80% of its filled states, over all its element's atoms, and its marks are the means around their 10% and 90% points. Its count includes its share of the bonds, so a formally empty shell has one too.", "What a shell has below the lowest energy that is counted, as in the 2s bands of N, O and F, is left out, so its count can be short.", "Energies are from the valence-band top, and states are counted down to −12 eV, or −17 for Rb 4p, Tl 6s and In 5s. A shell may have gaps between its marks, so its centre is a mean and needn't be a level. Weight in a distant band can pull a mark far out, and the centre too.", "The shares of the highest filled and the lowest empty state are means over any states that are degenerate with them. Those within 0.3 eV can differ, since a flatter band nearby can outweigh that state.", "These states are calculated without spin–orbit coupling, which would split In 5p, Rb 4p and Tl 6p.", "The remaining notes are on the crystal's structure and ground state.", "The gap of an oxide of Zn, Cd, In or tetravalent Sn in r²SCAN is often half the real one."], "caution": "Some of these results are doubtful; see the notes after them.", "structure": {"cell": {"a": 5.872, "b": 10.173, "c": 6.693, "beta": 107}, "sites": [["Rb", "2a", 0, 0, 0], ["Rb", "4g", 0, 0.3351, 0], ["Tl", "2d", 0, 0.5, 0.5], ["In", "4h", 0, 0.1668, 0.5], ["O", "4i", 0.214, 0, 0.6774], ["O", "8j", 0.2322, 0.3272, 0.6783]], "relaxed_in": "r²SCAN", "starting_structure": "a calculated one from the Alexandria database"}, "values": {"filled_shells": {"Rb 4p": {"electrons_per_atom": 5.9, "centre_eV": -9.99, "lower_mark_eV": -10.9, "upper_mark_eV": -9.4}, "Tl 6s": {"electrons_per_atom": 0.8, "centre_eV": -4.76, "lower_mark_eV": -4.8, "upper_mark_eV": -4.3}, "Tl 6p": {"electrons_per_atom": 0.8, "centre_eV": -2.18, "lower_mark_eV": -4.4, "upper_mark_eV": -1.1}, "In 5s": {"electrons_per_atom": 0.6, "centre_eV": -3.99, "lower_mark_eV": -4.5, "upper_mark_eV": -3.4}, "In 5p": {"electrons_per_atom": 0.8, "centre_eV": -2.27, "lower_mark_eV": -4.7, "upper_mark_eV": -1.2}, "O 2p": {"electrons_per_atom": 5.0, "centre_eV": -1.39, "lower_mark_eV": -3.8, "upper_mark_eV": -0.2}}, "shares_within_0.3_eV_of_the_valence_band_top_percent": {"O 2p": 93, "the rest": 6}, "shares_within_0.3_eV_of_the_conduction_band_bottom_percent": {"O 2p": 27, "Tl 6s": 13, "In 5s": 8, "the rest": 51}, "shares_of_the_highest_filled_state_percent": {"O 2p": 94, "the rest": 6}, "shares_of_the_lowest_empty_state_percent": {"O 2p": 22, "Tl 6s": 12, "In 5s": 8, "the rest": 57}}, "ground_state": {"method": "r²SCAN", "program": "our DFT code", "energy_above_hull_meV_per_atom": 2, "magnetic_order": "none"}, "notes_on_the_results": {"notes": ["The highest energy at which Rb 4p holds most of the states is −9.21 eV, and the next band begins 4.30 eV above that.", "The rest of the states lies in shells that aren't named, such as most elements' outer s, or in no orbital, as between the atoms. At the conduction-band bottom it is so large that the named shells are a poor description. Most metals' empty p shells aren't projected on, so their neighbours' counts and shares take in part of that weight."]}, "run_times": {"this_property": ["Our DFT code, r²SCAN single point with density of states (12 atoms, 100 k-points, 1,089-point k-mesh for the density of states): 34 s on 16 vCPUs (Intel Xeon)."]}}